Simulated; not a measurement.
{"formula": "Ba6MgGa", "space_group": "I4/mmm", "property": "plasma frequency and Fermi velocity", "method": {"name": "r²SCAN", "program": "The DFT code and BoltzTraP2 26.3.1", "known_error": "In our tests on 28 metals, its plasma frequencies missed the measured ones by 13% in the median and were mostly too high, most of all in the magnets Fe and FeSn, at 1.7 and 2.6 times the measured."}, "notes": ["BoltzTraP2 interpolated the bands from 468 irreducible k-points. The sums over the Fermi surface are at 300 K, without spin–orbit coupling. The plasma frequency is Drude's, unscreened. All electrons are taken to have one mean free path λ, which isn't calculated. Correlations that make electrons heavier are left out.", "These are the figures of the magnetic order that is given, and can change much with that order."], "caution": "The crystal's structure or ground state is in some doubt; see the notes after the results.", "values": {"plasma_frequency_eV": 1.33, "rms_fermi_velocity_1e5_m_per_s": 2.41, "resistivity_times_mean_free_path_1e-16_ohm_m2": 72.9, "lowest_plasma_frequency_eV": 0.54, "highest_plasma_frequency_eV": 1.59, "resistivity_times_mean_free_path_along_best_axis_1e-16_ohm_m2": 52.7, "resistivity_times_mean_free_path_along_worst_axis_1e-16_ohm_m2": 310}, "structure": {"cell": {"a": 5.978, "c": 23.276}, "sites": [["Ba", "4e", 0, 0, 0.2492], ["Ba", "8g", 0, 0.5, 0.0882], ["Mg", "2a", 0, 0, 0], ["Ga", "2b", 0, 0, 0.5]], "relaxed_in": "r²SCAN", "starting_structure": "a calculated one from the Alexandria database"}, "ground_state": {"method": "r²SCAN", "program": "dft", "energy_above_hull_meV_per_atom": 25, "magnetic_order": "antiferromagnetic"}, "notes_on_the_results": {"notes": ["The plasma frequency is 1.59 eV in the ab plane and 0.54 along c, with a root mean square of 1.33. On their own k-mesh, these sums have 0.61 states per eV and atom at the Fermi level.", "The resistivity times λ is 52.7 × 10⁻¹⁶ Ω m² in the ab plane and 310 along c, with a harmonic mean of 72.9.", "The remaining notes are on the crystal's structure and ground state.", "DFT often gives a metal weak moments that the real one lacks, so this one's may not be real."]}, "run_times": {"this_property": ["r²SCAN single point with band energies, 9 runs (16 atoms, 144 k-points, spin-polarised): from 35 s (bands at 20 k-points) to 3.8 min (bands at 320 k-points) on 16 vCPUs (AMD EPYC), summing to 22 min.", "BoltzTraP2, band interpolation and Boltzmann transport, 5 runs (16 atoms, 22 bands): from 3 s (198 irreducible k-points) to 5 s (468 irreducible k-points) on 4 vCPUs (AMD EPYC), summing to 20 s.", "Together these used 5.8 vCPU-hours."]}}